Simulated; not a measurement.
{"formula": "UAl2", "space_group": "Fd-3m", "property": "surface energy and work function", "of": {"face": "(1 0 0)", "termination": "half a plane of U, with 2 Al at 0.97 Å beneath it as cut"}, "method": {"name": "r²SCAN on a slab", "program": "dft", "known_error": "In our r²SCAN tests on four faces of Fe and Ni, work functions were 0.25 to 1.0 eV too low, and Fe's mean surface energy matched measurement; other magnets' are untested."}, "notes": ["The slab was started in the crystal's magnetic order, and no other was tried at the face.", "Its f electrons can settle in other orbitals than the crystal's, which isn't checked directly. In our tests that moved a metal's surface energy by about 0.1 J/m², and made an oxide's far too high.", "The surface stress is rough: in our test on one face of a metal, it went from 0.8 to 1.9 N/m with the mesh and the thickness.", "The moments are sizes, for each element's outermost atoms, however deep those lie. Each is within a sphere whose radius is about 0.4 of its atom's shortest bond, so a change in that bond at the face changes the value by that alone.", "The cut leaves half of one plane on each side, and a face that ends in a whole plane can have very different values.", "The cut breaks 33.0 U–Al (3.23 Å), 13.2 Al–Al (2.75 Å) and 6.6 U–U (3.37 Å) bonds per nm², for the two new faces together.", "The slab is bare and stoichiometric. A learned potential (PET-OMat) chose its cut and starting positions, from which r²SCAN relaxed it. A reconstruction may have been missed, and no other thickness was tried.", "The values leave out spin–orbit coupling.", "The remaining notes are on the crystal's structure and ground state.", "A partly filled 5f shell has several states in r²SCAN, and a calculation can end in one that is up to 0.1 eV per atom above the lowest, with another gap and another ranking of the magnetic orders. In our tests, r²SCAN's volumes for metals with moments on uranium ran from 4% too small to 7% too large.", "DFT can miss strong correlation in the 5f bands of uranium, so the real states at the Fermi level may be quite different.", "r²SCAN can give a metal moments that are too large, or that the real one lacks, and can choose the wrong order."], "caution": "Some of these results are doubtful; see the notes after them.", "structure": {"origin_choice": 2, "cell": {"a": 7.791}, "sites": [["U", "8a", 0.125, 0.125, 0.125], ["Al", "16d", 0.5, 0.5, 0.5]], "relaxed_in": "r²SCAN", "starting_structure": "a calculated one from the Materials Project", "slab": {"atoms": 36, "thickness_A": 11.7, "surface_cell": {"a": 7.79, "b": 7.79, "gamma": 90.0}}}, "values": {"surface_energy_J_per_m2": 1.54, "work_function_eV": 3.4, "tensile_surface_stress_averaged_over_directions_N_per_m": 1.0, "outer_atoms_move_out_from_slab_middle_A": {"U": -0.17}, "moment_within_spheres_of_topmost_atoms_μB": {"U": 2.71}, "their_moment_within_spheres_in_the_crystal_μB": {"U": 2.43}}, "ground_state": {"method": "r²SCAN", "program": "dft", "energy_above_hull_meV_per_atom": 0, "magnetic_order": "antiferromagnetic"}, "notes_on_the_results": {"notes": ["Those differ slightly, which adds to the error of any difference between the runs, and can by itself fail a check.", "Another cut of this face gives 1.57 J/m², as the mean of its two sides.", "Another cut of this face gives 1.55 J/m².", "The remaining notes are on the crystal's structure and ground state.", "The ground state's moments on uranium are the spins alone, without the orbital moments that spin–orbit coupling brings. The real moments on uranium, and their order, may be quite different, and in many such metals they vanish.", "Spin–orbit coupling takes the ground state's density of states at the Fermi level from 0.87 to 1.51 per eV per atom. So large a change may come from a sharp peak, and is then unreliable."]}, "run_times": {"this_property": ["The learned potential PET-OMat, first guess at the structure, which DFT may not use (6 atoms): 17 s on 4 vCPUs (Intel Xeon).", "The learned potential PET-OMat, screening and relaxations of candidate slabs, 3 runs (at most 96 atoms): from 49 s (1 face) to 2.3 min (7 faces) on 16 vCPUs, summing to 4.0 min.", "r²SCAN relaxation in a fixed cell, 3 runs (spin-polarised, cell with vacuum): from 2.3 min (18 atoms, 49 k-points, 4 steps) to 25 min (24 atoms, 35 k-points, 4 steps) on 16 vCPUs, summing to 35 min.", "r²SCAN relaxation in a fixed cell, 2 runs (spin-polarised, cell with vacuum): 25 min (24 atoms, 35 k-points, 4 steps) and 71 min (36 atoms, 28 k-points, 6 steps) on 32 vCPUs (AMD EPYC).", "r²SCAN single point, 4 runs (spin-polarised, cell with vacuum): from 2.5 min (18 atoms, 100 k-points) to 21 min (24 atoms, 70 k-points) on 16 vCPUs, summing to 41 min.", "r²SCAN single point (36 atoms, 50 k-points, spin-polarised, cell with vacuum): 72 min on 32 vCPUs (AMD EPYC).", "r²SCAN single point, 3 runs (6 atoms, spin-polarised): from 3.1 min (1,500 k-points) to 12 min (1,680 k-points) on 4 vCPUs (AMD EPYC), summing to 23 min.", "r²SCAN single point, 3 runs (spin-polarised): from 1.7 min (12 atoms, 833 k-points) to 4.7 min (36 atoms, 49 k-points, cell with vacuum) on 16 vCPUs (AMD EPYC), summing to 10 min.", "r²SCAN relaxation in a fixed cell (36 atoms, 25 k-points, spin-polarised, cell with vacuum, 9 steps): 5.4 min on 16 vCPUs (AMD EPYC).", "r²SCAN relaxation in a fixed cell, with its SCF unconverged, 3 runs (spin-polarised, cell with vacuum): from 8.7 min (24 atoms, 35 k-points) to 60 min (36 atoms, 28 k-points, 3 steps) on 16 vCPUs (Intel Xeon), summing to 88 min.", "r²SCAN single point, with its SCF unconverged (36 atoms, 50 k-points, spin-polarised, cell with vacuum): 23 min on 16 vCPUs (AMD EPYC).", "Together these used 146 vCPU-hours.", "These runs were for 6 cuts of its faces together."]}}